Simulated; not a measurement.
{"formula": "InBr", "space_group": "Cmcm", "property": "relaxed structure and ground state", "method": {"name": "r²SCAN", "program": "VASP 6.6.1", "in_general": "The crystal is relaxed with density functional theory in VASP, a plane-wave PAW code, using r²SCAN, a meta-GGA functional, with spin. DFT starts from a learned potential's guess (PET-MAD or PET-OMat) where that lies near the starting structure, and from the starting structure too where the guess goes far. A few collinear magnetic orders are tried wherever a moment survives, and the relaxation keeps the starting symmetry unless such an order lowers it. All this is at 0 K, for perfectly ordered crystals, without zero-point energy, spin–orbit coupling, a Hubbard U or long-range dispersion forces. VASP gives the energies, forces and stresses, and our own optimiser moves the atoms and the cell, with the stress corrected for the finite cutoff."}, "structure": {"cell": {"a": 4.572, "b": 12.427, "c": 4.578}, "sites": [["In", "4c", 0, 0.1072, 0.25], ["Br", "4c", 0, 0.3476, 0.25]], "relaxed_in": "r²SCAN", "starting_structure": "a measured one from the Crystallography Open Database", "before_relaxation": {"space_group": "Cmcm", "cell": {"a": 4.46, "b": 12.39, "c": 4.73}, "sites": [["In", "4c", 0, 0.114, 0.25], ["Br", "4c", 0, 0.34, 0.25]]}}, "values": {"volume_Å3_per_atom": 32.51, "density_g_per_cm3": 4.97, "formation_energy_eV_per_atom": -0.769, "cohesive_energy_eV_per_atom": 2.63, "band_gap_eV": 1.27, "least_direct_gap_eV": 1.64, "magnetic_order": "none"}, "measured": ["Measured at an unlisted temperature: a = 4.460 Å, b = 12.390 Å and c = 4.730 Å (Wyckoff, Crystal Structures, volume 1, 1963; COD 9008982). The relaxed volume is 0.5% smaller. In the measured cell, the relaxed fractional coordinates put every atom within 0.10 Å of its measured place."], "notes_on_the_results": {"notes": ["Relaxed InBr: space group Cmcm, 4 atoms in the primitive cell, 32.51 Å³ per atom, 4.97 g/cm³", "Neighbours: In has 5 Br (1 at 2.99 and 4 at 3.28 Å) and 2 In at 3.51 Å. Br has 5 In (1 at 2.99 and 4 at 3.28 Å).", "The strongest bonds, judged by their lengths, form layers, and the shortest contact between those is In–In at 3.51 Å.", "Formation energy: −0.769 eV per atom, from tetragonal In (space group I4/mmm) and solid Br₂ (space group Cmce).", "Cohesive energy: 2.63 eV per atom, from free atoms. The elements' own are In 2.40, Br 1.32. These all leave out spin–orbit coupling, which usually lowers a free atom's energy more than a bound one's, and so would probably lower the crystal's cohesive energy by up to about 0.18 eV per atom.", "Magnetism: no moments survive from a start with parallel spins.", "Band gap (r²SCAN): 1.27 eV, indirect, from a point near k = (0.53, 0.08, 0) to a point near k = (0, 1, 0.34). The least direct gap is 1.64 eV, at a point near k = (0, 1, 0.34). Here k is in the reciprocal axes of the conventional cell."]}, "run_times": {"this_calculation": ["VASP, r²SCAN single point (4 atoms, 36 k-points, spin-polarised, light settings): 41 s on 4 vCPUs (AMD EPYC).", "The learned potential PET-OMat, finite-difference Hessian to precondition DFT's relaxation, 2 runs (4 atoms): 8 to 13 s each on 4 vCPUs (Intel Xeon).", "VASP, r²SCAN relaxation, 2 runs (4 atoms, 3 steps): 99 s (36 k-points) and 3.2 min (160 k-points) on 4 vCPUs (AMD EPYC).", "VASP, r²SCAN single point with band energies (4 atoms, 72 k-points, bands at 144 k-points): 2.5 min on 4 vCPUs (AMD EPYC).", "Together these used 34 vCPU-minutes."]}}